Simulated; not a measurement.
{"formula": "SiC", "space_group": "R3m", "property": "Seebeck coefficient against doping and temperature", "of": {"carriers": "electrons"}, "method": {"name": "Boltzmann equation at a constant relaxation time, on HSE06's bands with spin–orbit coupling, as our own script fitted them to its levels and r²SCAN's", "program": "The DFT code and BoltzTraP2 26.3.1", "known_error": "In our only tests with gaps over 1 eV in r²SCAN, on three oxides and TiCoSb, whose gaps reach 2.2 eV, it fell short of all 14 measured coefficients, typically by a third. Our checks add no k-points between the lines that a note describes, so a value can occasionally be off by several times what they show, above all where many bands cross near an edge, as in a supercell."}, "notes": ["Each mass is that of one parabolic band with as many electrons and the same conductivity or Seebeck coefficient.", "While one sign of carrier conducts, the coefficient depends on how the relaxation time changes with energy, and not on its length. The second set of values has scattering in proportion to the density of states, which in doped crystals missed measurements by more, nearly always falling short, and sometimes had the wrong sign.", "Doping only moves the Fermi level in the static crystal's bands, which is crude at 10²¹ per cm³. Phonon drag and polarons are left out, and whether the crystal can be so doped or so heated isn't calculated.", "The remaining notes are on the crystal's structure and ground state.", "The gap in r²SCAN is typically 20 to 30% too narrow, by our tests."], "caution": "Some of these results are doubtful; see the notes after them.", "structure": {"cell": {"a": 3.079, "c": 143.503}, "sites": [["Si", "3a", 0, 0, 0], ["Si", "3a", 0, 0, 0.0351], ["Si", "3a", 0, 0, 0.0877], ["Si", "3a", 0, 0, 0.1404], ["Si", "3a", 0, 0, 0.193], ["Si", "3a", 0, 0, 0.2456], ["Si", "3a", 0, 0, 0.2983], ["Si", "3a", 0, 0, 0.3509], ["Si", "3a", 0, 0, 0.4035], ["Si", "3a", 0, 0, 0.4386], ["Si", "3a", 0, 0, 0.5088], ["Si", "3a", 0, 0, 0.5439], ["Si", "3a", 0, 0, 0.614], ["Si", "3a", 0, 0, 0.6491], ["Si", "3a", 0, 0, 0.7193], ["Si", "3a", 0, 0, 0.7895], ["Si", "3a", 0, 0, 0.8246], ["Si", "3a", 0, 0, 0.8947], ["Si", "3a", 0, 0, 0.9298], ["C", "3a", 0, 0, 0.0132], ["C", "3a", 0, 0, 0.0483], ["C", "3a", 0, 0, 0.1009], ["C", "3a", 0, 0, 0.1535], ["C", "3a", 0, 0, 0.2062], ["C", "3a", 0, 0, 0.2588], ["C", "3a", 0, 0, 0.3115], ["C", "3a", 0, 0, 0.3641], ["C", "3a", 0, 0, 0.4167], ["C", "3a", 0, 0, 0.4518], ["C", "3a", 0, 0, 0.5219], ["C", "3a", 0, 0, 0.557], ["C", "3a", 0, 0, 0.6272], ["C", "3a", 0, 0, 0.6623], ["C", "3a", 0, 0, 0.7325], ["C", "3a", 0, 0, 0.8026], ["C", "3a", 0, 0, 0.8377], ["C", "3a", 0, 0, 0.9079], ["C", "3a", 0, 0, 0.943]], "relaxed_in": "r²SCAN", "starting_structure": "a calculated one from the Materials Project"}, "values": {"net_doping_per_cm3": [1e+18, 1e+19, 1e+20, 1e+21], "seebeck_coefficient_microvolt_per_K": {"300 K": [-448, -250, -75, -40], "600 K": [-531, -334, -160, -73], "900 K": [-606, -409, -228, -100]}, "seebeck_coefficient_with_scattering_by_density_of_states_microvolt_per_K": {"300 K": [-443, -245, -52, -24], "600 K": [-492, -293, -93, -45], "900 K": [-531, -332, -139, -61]}, "seebeck_coefficient_by_axis_microvolt_per_K": {"a": {"300 K": [-448, -250, -75, -40], "600 K": [-531, -334, -160, -73], "900 K": [-605, -409, -228, -100]}, "c": {"300 K": [null, null, null, null], "600 K": [null, null, null, null], "900 K": [null, null, null, null]}}, "conductivity_over_relaxation_time_1e18_per_ohm_m_s": {"300 K": [0.057, 0.57, 5.5, 51], "600 K": [0.056, 0.55, 5.4, 51], "900 K": [0.054, 0.54, 5.3, 51]}, "conductivity_over_relaxation_time_by_axis_1e18_per_ohm_m_s": {"a": {"300 K": [0.086, 0.86, 8.3, 77], "600 K": [0.083, 0.83, 8.1, 77], "900 K": [0.081, 0.81, 8.0, 76]}, "c": {"300 K": [null, null, null, null], "600 K": [null, null, null, null], "900 K": [null, null, null, null]}}, "fermi_level_above_the_conduction_band_bottom_eV": {"300 K": [-0.08, -0.02, 0.1, 0.39], "600 K": [-0.2, -0.08, 0.08, 0.38], "900 K": [-0.35, -0.17, 0.04, 0.37]}, "conductivity_mass_in_electron_masses": {"300 K": [0.49, 0.49, 0.51, 0.55], "600 K": [0.51, 0.51, 0.52, 0.55], "900 K": [0.52, 0.52, 0.53, 0.56]}, "seebeck_mass_in_electron_masses": {"300 K": [0.7, 0.68, 0.55, 1.3], "600 K": [0.67, 0.67, 0.73, 1.3], "900 K": [0.79, 0.8, 0.88, 1.2]}, "highest_power_factor_over_relaxation_time_1e10_W_per_m_K2_s": {"300 K": 8.5, "600 K": 28, "900 K": 51}, "doping_at_that_power_factor_per_cm3": {"300 K": 8e+20, "600 K": 8e+20, "900 K": 8e+20}, "seebeck_coefficient_at_that_power_factor_microvolt_per_K": {"300 K": -45, "600 K": -85, "900 K": -113}, "with_a_coefficient_of_at_least_100_microvolt_per_K": {"highest_power_factor_over_relaxation_time_1e10_W_per_m_K2_s": {"300 K": 4.2, "600 K": 27}, "doping_at_that_power_factor_per_cm3": {"300 K": 3e+19, "600 K": 5e+20}, "seebeck_coefficient_at_that_power_factor_microvolt_per_K": {"300 K": -166, "600 K": -100}}, "gap_of_these_bands_eV": 2.73}, "ground_state": {"method": "r²SCAN", "program": "dft", "energy_above_hull_meV_per_atom": 0, "magnetic_order": "none"}, "notes_on_the_results": {"notes": ["The bands are r²SCAN's, corrected by a fit to HSE06's own levels at 38 k-points. Near the edges the fit misses a point that is left out of it by about 1 meV, on average.", "The bands have a gap of 2.73 eV, against a gap of 2.21 eV in r²SCAN with spin–orbit coupling.", "The sums count the calculated bands' states within 1.2 eV of the band edges, with BoltzTraP2's limit on the Fermi function's argument (fd._FD_XMAX) set to 60. For the second set, our script finds the mean squared velocity at each energy in bins of 0.005 meV, on up to eight randomly shifted k-meshes.", "BoltzTraP2 interpolated the bands from 326 k-points that symmetry leaves distinct, and misses further points near the edges by about 8 meV. The crystal's lattice planes lie up to 47.8 Å apart, so each k-point near a band edge was put on a line of 16 across the zone, at right angles to those planes. As a check, the sums were repeated with lines of half as many, and with a Fourier series that is smoother from one line to the next, each time with other random shifts. That changes the given tables of Seebeck coefficients and conductivities by 4% or less, with a coefficient's size taken as at least 86 μV/K and at most 500. Any that it changes by over 5%, or doesn't give, is null, as is an axis's coefficient wherever its conductivity is. So is any mass or power factor that rests on one, or itself changes by over 10%, or whose best doping isn't settled. The values along an axis are null wherever it conducts under 2% as well as the best, since the fit's errors of a few meV can exceed the bands' own dispersion along it.", "The values without an axis are for grains of all orientations side by side. It can conduct under 5% as well along c as it does at best, so the coefficient there is of little use.", "The highest power factor is sought among the dopings of 10¹⁷ to 10²¹ per cm³ that give the coefficient the carriers' own sign, and leave the Fermi level within 0.5 eV of the gap. At 300 and 600 K its coefficient is under 100 μV/K in size, so the carriers' own conduction of heat would leave a poor thermoelectric."]}, "run_times": {"this_property": ["r²SCAN+SOC single point with band energies, 4 runs (38 atoms, 64 k-points): from 21 s (bands at 8 k-points) to 76 s (bands at 52 k-points) on 16 vCPUs (AMD EPYC), summing to 2.8 min.", "Gaussian-process model of a hybrid's correction to the bands, 3 runs: 1 s each on 4 vCPUs (AMD EPYC), summing to 3 s.", "HSE06+SOC single point with band energies, 5 runs (38 atoms, 49 k-points, bands at 6 k-points, light settings): 6.6 to 8.4 min each on 32 vCPUs (AMD EPYC), summing to 35 min.", "r²SCAN+SOC single point with band energies, 3 runs (38 atoms, 64 k-points, bands at 92 k-points): 2.6 to 4.2 min each on 16 vCPUs (Intel Xeon), summing to 11 min.", "BoltzTraP2, band interpolation and Boltzmann transport (38 atoms, 94 bands, 326 irreducible k-points): 22 min on 16 vCPUs (AMD EPYC).", "BoltzTraP2, band interpolation and Boltzmann transport, 2 runs (38 atoms, 94 bands): 5.2 min (170 irreducible k-points) and 14 min (326 irreducible k-points) on 4 vCPUs (Intel Xeon).", "Together these used 30 vCPU-hours."]}}